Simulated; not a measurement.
{"formula": "Mg14TiCu", "space_group": "P-6m2", "property": "relaxed structure and formation energy", "method": {"name": "r²SCAN", "program": "dft", "known_error": "On alloys and other crystals with few anions or none in our tests, it missed measured formation enthalpies by 0.05 eV per atom and volumes by 1.5% on average. Its competing phases and elements may have used any of our builds. Put on one zero, their energies agreed within 0.13 meV per atom in nine of ten, but about one magnetic run in fifty ended in another state."}, "notes": ["A learned potential took the relaxation's first steps, and DFT finished it. No distortion of lower symmetry was looked for, except any that an order of spins or orbitals brings, so the crystal may be unstable against one.", "The hull is built from a list of measured and predicted phases of these elements, in the same method. Most of those were relaxed by a learned potential and then loosely by DFT, which in a few left the potential's cell as it was.", "In our tests the cohesive energies of 22 transition metals missed by 0.4 eV per atom on average, and a compound carries its elements' errors in proportion.", "The states at the Fermi level are averaged over about 0.1 eV.", "A label such as Mg1 counts that element's sites, in the structure's order.", "The formation energy is relative to hcp Mg, ω-Ti (lower in r²SCAN than its usual form) and fcc Cu.", "The relaxed crystal is itself among the listed phases, one from the Materials Project.", "r²SCAN can give a metal moments that are too large, or that the real one lacks, and can choose the wrong order."], "structure": {"cell": {"a": 6.264, "c": 9.96}, "sites": [["Mg", "2g", 0, 0, 0.2433], ["Mg", "3j", 0.8297, 0.1703, 0], ["Mg", "3k", 0.8354, 0.1646, 0.5], ["Mg", "6n", 0.4936, 0.5064, 0.2563], ["Ti", "1c", "1/3", "2/3", 0], ["Cu", "1d", "1/3", "2/3", 0.5]], "relaxed_in": "r²SCAN", "before_relaxation": {"source": "a calculated one from the Alexandria database", "space_group": "P-6m2", "cell": {"a": 6.285, "c": 9.963}, "sites": [["Mg", "2g", 0, 0, 0.2421], ["Mg", "3j", 0.8297, 0.1703, 0], ["Mg", "3k", 0.835, 0.165, 0.5], ["Mg", "6n", 0.4932, 0.5068, 0.2529], ["Ti", "1c", "1/3", "2/3", 0], ["Cu", "1d", "1/3", "2/3", 0.5]]}}, "values": {"formation_energy_eV_per_atom": 0.058, "energy_above_hull_meV_per_atom": 78, "cohesive_energy_eV_per_atom": 1.98, "band_gap_eV": 0.0, "states_at_fermi_level_per_eV_per_atom": 0.4, "unenhanced_sommerfeld_coefficient_mJ_per_K2_per_mol_of_atoms": 0.95, "density_g_per_cm3": 2.22, "volume_Å3_per_atom": 21.15, "magnetic_order": "antiferromagnetic", "kind_of_order_is_decided_in_this_method": true, "net_moment_μB_per_formula_unit": 0.0, "dimensions_of_bonding": 3, "is_polar": false, "nearest_neighbours_Å": {"Mg–Cu": 2.99, "Mg–Mg": 3.01, "Mg–Ti": 3.09}, "neighbours": {"Mg1": "12 Mg (3 at 3.05, 3 at 3.12 and 6 at 3.14 Å) [anticuboctahedron]", "Mg2": "10 Mg at 3.05 to 3.20 Å and 2 Ti at 3.13 Å [anticuboctahedron]", "Mg3": "10 Mg at 3.05 to 3.17 Å and 2 Cu at 3.13 Å [anticuboctahedron]", "Mg4": "1 Cu at 2.99 Å, 10 Mg at 3.01 to 3.25 Å and 1 Ti at 3.09 Å [anticuboctahedron]", "Ti": "12 Mg (6 at 3.09 and 6 at 3.13 Å) [anticuboctahedron]", "Cu": "12 Mg (6 at 2.99 and 6 at 3.13 Å) [anticuboctahedron]"}, "lowest_mixture_of_other_formulas": [{"formula": "Mg", "share_of_atoms": 0.812}, {"formula": "Mg2Cu", "space_group": "Fddd", "share_of_atoms": 0.094, "formation_energy_eV_per_atom": -0.095, "structure_is_from": "the Materials Project"}, {"formula": "Ti2Cu", "space_group": "I4/mmm", "share_of_atoms": 0.094, "formation_energy_eV_per_atom": -0.117, "structure_is_from": "the Materials Project"}], "energy_above_that_mixture_meV_per_atom": 78}, "notes_on_the_results": {"notes": ["Another structure of this formula, one from the Materials Project in space group Amm2, lies 3 meV per atom above the crystal, which counts as a tie, and has nearly the same volume."]}, "run_times": {"relaxation_and_ground_state": ["The learned potential PET-MAD, first guess at the structure, which DFT may not use (16 atoms): 16 s on 4 vCPUs (AMD EPYC).", "r²SCAN single point, 3 runs (16 atoms): from 31 s (144 k-points, light settings) to 57 s (48 k-points, spin-polarised) on 4 vCPUs (Intel Xeon), summing to 2.3 min.", "r²SCAN single point, 7 runs (spin-polarised): from 16 s (32 atoms, 72 k-points, light settings) to 93 s (32 atoms, 384 k-points) on 16 vCPUs, summing to 5.0 min.", "r²SCAN relaxation, 3 runs (spin-polarised): from 17 s (16 atoms, 144 k-points, 4 steps) to 2.8 min (32 atoms, 384 k-points, 5 steps) on 16 vCPUs (AMD EPYC), summing to 3.9 min.", "r²SCAN single point with band energies (32 atoms, 384 k-points, bands at 83 k-points, spin-polarised): 2.3 min on 16 vCPUs (AMD EPYC).", "Together these used 3.2 vCPU-hours."]}}